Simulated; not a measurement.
{"formula": "CsPrS2", "space_group": "R-3m", "property": "point defect", "of": {"defect": "interstitial S"}, "method": {"name": "HSE06 supercell at one k-point, with the atoms held where r²SCAN+rVV10 left them after a search in PBEsol, and corrected for its size", "program": "VASP 6.6.1, with our DFT code for the band gap and the permittivities, and pydefect 0.10.1 for the correction"}, "notes": ["Charges from +4 to −2 were calculated, in a supercell of 48 atoms whose images lie 12.0 Å apart. There, at one mean-value k-point, away from Γ, VASP relaxed 23 defect structures with PBEsol, and then, with r²SCAN+rVV10, the best at each charge that the defect held. A relaxation stops, often at its first step in the second functional, once it is predicted to gain under 4 meV more in the first or 8 meV in the second, and that gain is counted. One that runs out of steps may have up to 50 meV left. The size correction (after Kumagai and Oba) uses a static permittivity of 8.7 to 14.5 by axis.", "Only its likeliest places were calculated, so a lower one may have been missed. Only the nearest neighbours are listed, so longer bonds may be left out.", "The remaining notes are on the crystal's structure and ground state.", "Pr is calculated as trivalent, with its 4f electrons held in the core, so their moment and levels are left out. Its PAW file is pslibrary's, regenerated with an added f projector that was set by agreement with VASP.", "The gap in r²SCAN+rVV10 is usually too narrow, but the 4f levels that are left out, above all Pr's and Tb's, can really lie inside a wide gap, and make the real one narrower still."], "caution": "Some of these results are doubtful; see the notes after them.", "structure": {"cell": {"a": 4.242, "c": 24.194}, "sites": [["Cs", "3a", 0, 0, 0], ["Pr", "3b", 0, 0, 0.5], ["S", "6c", 0, 0, 0.23]], "relaxed_in": "r²SCAN+rVV10", "starting_structure": "a calculated one from the Materials Project"}, "values": {"host_band_gap_eV": 3.01, "stable_charges": [2, 0, -2], "transition_levels": [{"charges": "+2/0", "above_valence_band_eV": 0.68, "below_conduction_band_eV": 2.32}, {"charges": "0/-2", "above_valence_band_eV": 2.77, "below_conduction_band_eV": 0.24}]}, "ground_state": {"method": "r²SCAN+rVV10", "program": "our DFT code", "energy_above_hull_meV_per_atom": 0, "magnetic_order_without_4f_moments": "none"}, "notes_on_the_results": {"notes": ["VASP then ran HSE06 on seven of the defect's structures and on the perfect cell, with the atoms held. Those are the states that were stable in r²SCAN or might become so, and the hybrid hasn't tested any other charge. The valence-band top is the perfect cell's highest level, moved by r²SCAN's step from its k-point to the true top, and the gap of 3.0 eV is HSE06's by our DFT code. The 4f electrons of Pr are held in the core, so any band edge, level or trapping that they would bring is left out.", "As the Fermi level rises through the gap, the defect's charge goes from +2 to 0, then −2. (+2/0) lies 0.68 eV above the valence-band top and 2.32 eV below the conduction-band bottom. It takes more than one electron at once (negative U), and there the charge +1 lies 0.33 eV higher. (0/−2) lies 2.77 eV above the valence-band top and 0.24 eV below the conduction-band bottom. It takes more than one electron at once (negative U), and there the charge −1 lies 0.55 eV higher.", "Counting from the valence-band top, the study from r²SCAN+rVV10's energies, in the same gap, has (+2/0) at 0.64 eV; (0/−2) at 2.75 eV.", "At a charge of −2, it has 3 Pr at 2.71 Å, 4 S at 2.91 to 3.26 Å and 1 Cs at 2.98 Å. At a charge of 0, it has 1 S at 2.08 Å, and one S atom has moved 1.1 Å away from it. At a charge of +2, it has 2 S at 2.08 Å.", "That near the conduction-band bottom, and at so high a charge, (0/−2) may not lie in the gap at all, given the error of the correction for the cell's size.", "HSE06 often makes so wide a gap too narrow, by a few tenths of an eV or, in the widest, by over 2 eV, so levels may lie further from one edge or both than is given, and one just inside the true gap may be missed.", "Another form of this crystal is 3 meV per atom lower, so this one may be unstable to a distortion that this supercell can't hold."], "on_the_method": {"known_error": "This sort of defect wasn't checked systematically, but donors' levels deeper than 0.1 eV were 0.3 eV from measured ones on average, and anion vacancies' 0.5 eV."}}, "run_times": {"this_property": ["Our DFT code, r²SCAN single point, 2 runs (4 atoms): 6 s (81 k-points) and 9 s (392 k-points) on 4 vCPUs (Intel Xeon).", "Our DFT code, r²SCAN single point with band energies, 3 runs (4 atoms): from 6 s (81 k-points, bands at 50 k-points) to 6 s (196 k-points, bands at 4 k-points) on 4 vCPUs (Intel Xeon), summing to 18 s.", "Our DFT code, HSE06 single point with band energies (4 atoms, 81 k-points, bands at 1 k-point): 16 s on 16 vCPUs (Intel Xeon).", "Our DFT code, r²SCAN DFPT Γ-point phonons, permittivity and Born charges with their ground state (4 atoms, 196 k-points, 256-point k-mesh for the field's response in a reduced basis, 672-point k-mesh for the sum of the electric susceptibility): 1.8 min on 16 vCPUs (Intel Xeon).", "pydefect, finite-size charge corrections, 37 runs: 2 to 4 s each on 4 vCPUs, summing to 89 s.", "Its runs, timed or not, include those on the perfect crystal, and the semilocal search for the defect's structures."]}}